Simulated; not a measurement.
{"material": "amorphous SiO₂/largely crystalline HfO₂ with an oxide layer of 50% B and 50% Dy", "family": "dipole layers between amorphous silica and largely crystalline hafnia", "design": {"dopant": "B", "codopant": "Dy", "share": 50}, "added_cations_1e14_per_cm2": {"B": 3.63, "Dy": 3.63}, "method": "Learned potentials made this structure. NEP89 quenched the two films, and PET-MAD relaxed them, and then, with every mass set to 25 u, melted the middle of the stack at 5000 K, held it at 3200 K for 4.5 ps, cooled it to 1400 K in 9 ps and then to 100 K, and relaxed it. r²SCAN in our DFT code at 500 eV (PAW, Γ point, dipole correction) then relaxed it for up to 12 steps, towards 0.12 eV/Å. Atoms tagged 0 stayed where the potentials put them, and those tagged 2 moved as one body. The undoped stacks' and crystalline oxides' values were calculated beforehand in our DFT code, with the same PAW files. A threshold shift is the vacuum step of a blank, which is the same stack with a layer of HfO₂, less this stack's. The learned potential is poor for open 4f shells, so it melted Y in place of Dy, and only the DFT relaxation tells the two apart. There Dy is trivalent, with its 4f electrons held in the core, so their levels are left out of the gap.", "check_against_measurements": "This method missed its check: for six elements, differences between mean shifts were 0.32 V off, where 0.25 was allowed and predicting no change gives 0.44. That supports a large change's direction, and not its size. The other quantities are unchecked. No measured shift was compared for B. Measured with Dy alone, in other stacks: about −0.25 V from a 1 nm cap, of which an unknown share reached the interface (Van Elshocht et al., Journal of Vacuum Science and Technology B 27, 209, 2009).", "limits": "There is no silicon channel, gate metal or fixed charge, and the layer was put at the interface by hand. The potentials have no explicit long-range electrostatics. PET-MAD's energies favour large dipoles more than r²SCAN's do, so it probably exaggerates differences between layers. The slab's free faces can set its gap. The melt's height is fixed by an assumed volume for each oxide, which the added thickness mostly repeats.", "note": "This is one small glass. Its step scatters from glass to glass by 0.6 to 1.2 V, depending on the layer, so only the mean of many is a prediction. A state's shares are as our DFT code divides it among the atoms, and another division would give other shares.", "caution": "Some of these results are doubtful; see the notes after them.", "zero_of_the_shifts": "The blank only adds HfO₂ to HfO₂, which should shift nothing, yet its vacuum step lies 0.26 ± 0.05 V from that of the stack with no layer, for an unknown cause. So the zero of these shifts is unsure by about that much, and those from the blank were mostly more negative than the measured ones.", "threshold_shift_of_all_cells_V": {"mean": -0.361, "standard_error": 0.077, "cells": 128, "mean_from_the_stack_with_no_layer": -0.097}, "r2SCAN": {"vacuum_step_hafnia_less_silica_eV": -1.45, "slab_gap_eV": 4.335, "highest_filled_state_shares": {"O": 0.94, "Si": 0.02, "Hf": 0.03, "B": 0.0, "Dy": 0.02}, "lowest_empty_state_shares": {"O": 0.45, "Si": 0.0, "Hf": 0.49, "B": 0.0, "Dy": 0.06}, "threshold_shift_V": -0.043, "largest_force_left_eV_per_angstrom": 0.118, "dopants": {"B": {"effective_coordination_number": 2.97, "oxygen_bond_angstrom": 1.373, "share_of_its_oxygens_on_Si": 0.25, "share_of_its_oxygens_on_Hf": 0.67}, "Dy": {"effective_coordination_number": 4.93, "oxygen_bond_angstrom": 2.246, "share_of_its_oxygens_on_Si": 0.12, "share_of_its_oxygens_on_Hf": 0.81}}, "Si_O_Si_bridges": 45, "oxygens_on_one_Si": 6, "O_O_bonds": 0}, "HSE06_on_that_structure": {"vacuum_step_hafnia_less_silica_eV": -1.573, "slab_gap_eV": 5.404}, "structure_from_the_learned_potentials": {"cell_angstrom": [10.5, 10.5, 29.0], "elements": "O Si Si O O Si Si O O Si O O Si O O O O O Si O O O O O O O O O Si O O Si O O O Si Si O O O Si O O O Si O O Si O O Si Si Si O Si O O O O Si O O Si Si Si O Si Si O O O O Hf Hf O Hf Hf O O O Hf Hf O O O O O O O O O O Hf O O O Hf Hf Hf O O O O O O Hf O Hf O O O O O O O O O Hf Hf Hf O O O Hf O O O Hf O O Hf Hf Hf O O Hf O O Hf O O Hf O Hf O O B O B O Dy Dy O B O Dy O Dy O O O O B O", "tags": "10001011111010010011000010101010111011110000100001011100011010100010011012111211221212221212222112122111222112121122222121111112121121222211112211111111111111111111", "positions_angstrom": [[10.28, 10.496, 10.094], [2.773, 7.508, 6.132], [5.548, 6.995, 6.936], [3.584, 1.217, 7.877], [2.492, 2.494, 10.053], [3.217, 6.475, 8.643], [9.979, 5.003, 10.654], [1.274, 1.21, 14.552], [3.645, 0.261, 10.573], [4.388, 10.432, 12.021], [7.672, 2.644, 9.181], [2.497, 7.604, 7.732], [2.141, 3.405, 11.354], [8.548, 8.969, 5.974], [0.393, 4.509, 6.711], [0.124, 8.87, 12.249], [6.854, 7.806, 7.448], [10.115, 5.268, 9.074], [3.668, 1.5, 9.514], [3.756, 9.019, 12.45], [9.142, 8.653, 8.545], [6.147, 5.694, 6.175], [2.276, 0.732, 5.745], [8.913, 0.657, 7.512], [0.841, 4.27, 11.038], [10.33, 0.14, 5.367], [0.335, 1.011, 12.381], [8.212, 4.478, 7.418], [10.079, 10.294, 11.709], [4.796, 1.503, 5.595], [8.875, 4.007, 11.208], [2.027, 4.667, 6.665], [3.263, 6.686, 10.226], [8.534, 10.313, 12.177], [5.102, 2.164, 9.834], [0.05, 9.358, 8.965], [6.16, 3.285, 9.411], [4.343, 0.961, 13.259], [5.966, 10.156, 11.745], [1.615, 6.749, 12.093], [6.69, 4.342, 6.875], [7.545, 0.778, 5.251], [4.416, 7.71, 5.98], [2.776, 3.269, 6.255], [7.278, 0.48, 11.409], [5.593, 3.934, 8.018], [2.401, 5.958, 5.697], [9.656, 5.201, 7.527], [9.346, 6.672, 6.916], [7.22, 2.033, 11.87], [8.824, 0.057, 5.98], [3.063, 6.117, 11.729], [0.473, 7.579, 11.333], [0.806, 8.178, 9.846], [1.202, 10.078, 6.072], [2.55, 5.073, 8.153], [4.798, 6.534, 8.297], [9.762, 6.493, 11.274], [3.277, 4.515, 11.648], [6.364, 1.635, 6.008], [6.358, 4.247, 10.699], [6.475, 1.238, 7.59], [7.426, 3.652, 11.798], [3.366, 1.736, 6.362], [7.773, 1.135, 8.574], [0.888, 9.844, 7.663], [3.797, 8.033, 13.737], [8.456, 7.984, 7.24], [6.737, 3.186, 5.763], [3.931, 6.566, 13.012], [7.56, 0.186, 9.83], [1.851, 8.677, 5.479], [4.396, 3.454, 19.486], [4.557, 2.152, 23.323], [7.392, 0.637, 15.275], [8.035, 3.926, 19.567], [1.193, 8.647, 19.443], [2.806, 1.004, 23.747], [3.648, 3.314, 15.069], [4.392, 9.577, 18.01], [2.804, 10.07, 22.22], [6.309, 10.068, 22.218], [9.227, 5.426, 15.894], [4.556, 3.405, 21.741], [2.789, 4.813, 20.026], [6.309, 8.695, 23.688], [9.807, 8.694, 23.699], [8.068, 8.657, 21.736], [8.255, 2.29, 18.697], [2.804, 6.256, 23.748], [9.815, 9.84, 20.071], [4.557, 0.68, 21.932], [9.804, 4.814, 22.224], [8.056, 5.933, 21.928], [6.308, 1.003, 23.746], [2.858, 9.865, 20.11], [3.275, 0.695, 18.472], [4.556, 7.403, 23.32], [7.724, 4.347, 15.167], [1.048, 8.657, 21.736], [8.059, 3.407, 21.739], [1.358, 7.569, 17.635], [5.212, 8.117, 14.569], [8.819, 2.642, 15.194], [1.056, 0.684, 21.931], [2.803, 4.816, 22.226], [4.555, 5.93, 21.933], [1.192, 3.614, 19.513], [3.281, 6.158, 16.209], [6.308, 3.445, 23.694], [6.348, 9.688, 20.157], [8.059, 0.684, 21.928], [0.725, 2.387, 18.01], [6.173, 4.343, 20.164], [1.055, 3.405, 21.744], [2.802, 8.696, 23.688], [6.306, 6.255, 23.747], [8.059, 2.15, 23.322], [6.306, 4.817, 22.223], [8.22, 9.364, 16.063], [4.558, 8.655, 21.736], [2.711, 2.22, 19.815], [7.591, 5.436, 18.205], [8.064, 8.632, 19.654], [6.046, 5.877, 15.179], [4.928, 1.836, 18.553], [9.886, 4.458, 20.111], [8.058, 7.403, 23.319], [0.894, 5.098, 17.955], [9.802, 3.442, 23.698], [4.596, 4.692, 16.105], [4.682, 8.569, 19.613], [1.053, 7.404, 23.321], [2.977, 7.419, 19.539], [9.803, 6.251, 23.749], [9.807, 10.065, 22.222], [9.806, 1.0, 23.749], [1.054, 5.931, 21.933], [2.719, 6.021, 18.066], [5.154, 5.568, 18.096], [3.006, 1.003, 16.479], [10.069, 6.582, 17.268], [2.806, 3.445, 23.699], [1.056, 2.15, 23.326], [6.185, 3.338, 15.974], [7.316, 4.289, 13.254], [8.58, 1.361, 15.466], [9.585, 0.551, 16.07], [1.203, 1.586, 13.255], [8.098, 9.702, 17.959], [4.929, 1.531, 15.207], [1.784, 2.805, 16.061], [3.301, 3.915, 17.676], [6.062, 7.261, 15.199], [7.047, 7.83, 15.939], [9.728, 0.825, 18.348], [6.409, 7.288, 19.174], [1.347, 9.686, 15.808], [9.636, 7.438, 19.058], [9.916, 8.32, 16.067], [1.942, 2.634, 12.773], [1.238, 10.136, 18.095], [6.392, 6.061, 18.485], [2.599, 8.482, 14.696]]}, "structure_after_r2SCAN": {"cell_angstrom": [10.5, 10.5, 29.0], "elements": "O Si Si O O Si Si O O Si O O Si O O O O O Si O O O O O O O O O Si O O Si O O O Si Si O O O Si O O O Si O O Si O O Si Si Si O Si O O O O Si O O Si Si Si O Si Si O O O O Hf Hf O Hf Hf O O O Hf Hf O O O O O O O O O O Hf O O O Hf Hf Hf O O O O O O Hf O Hf O O O O O O O O O Hf Hf Hf O O O Hf O O O Hf O O Hf Hf Hf O O Hf O O Hf O O Hf O Hf O O B O B O Dy Dy O B O Dy O Dy O O O O B O", "tags": "10001011111010010011000010101010111011110000100001011100011010100010011012111211221212221212222112122111222112121122222121111112121121222211112211111111111111111111", "positions_angstrom": [[10.28, 10.532, 10.036], [2.773, 7.508, 6.132], [5.548, 6.995, 6.936], [3.584, 1.217, 7.877], [2.564, 2.415, 10.173], [3.217, 6.475, 8.643], [10.015, 4.962, 10.639], [1.177, 1.207, 14.474], [3.88, 0.181, 10.433], [4.503, 10.452, 11.946], [7.698, 2.658, 9.153], [2.497, 7.604, 7.732], [2.179, 3.423, 11.383], [8.548, 8.969, 5.974], [0.393, 4.509, 6.711], [-0.103, 8.822, 12.186], [6.854, 7.806, 7.448], [10.115, 5.268, 9.074], [3.745, 1.5, 9.505], [3.905, 9.014, 12.315], [9.142, 8.653, 8.545], [6.147, 5.694, 6.175], [2.276, 0.732, 5.745], [8.913, 0.657, 7.512], [0.92, 4.289, 10.943], [10.33, 0.14, 5.367], [0.922, 0.727, 12.164], [8.212, 4.478, 7.418], [10.208, 10.338, 11.652], [4.796, 1.503, 5.595], [8.955, 3.921, 11.206], [2.027, 4.667, 6.665], [3.247, 6.673, 10.227], [8.764, 10.78, 12.229], [5.13, 2.248, 9.855], [0.05, 9.358, 8.965], [6.205, 3.33, 9.397], [4.222, 1.05, 13.09], [6.138, 10.267, 11.932], [1.608, 6.799, 12.098], [6.69, 4.342, 6.875], [7.545, 0.778, 5.251], [4.416, 7.71, 5.98], [2.776, 3.269, 6.255], [7.371, 0.67, 11.481], [5.593, 3.934, 8.018], [2.401, 5.958, 5.697], [9.656, 5.201, 7.527], [9.346, 6.672, 6.916], [7.108, 2.212, 11.911], [8.824, 0.057, 5.98], [3.054, 6.144, 11.74], [0.419, 7.558, 11.325], [0.793, 8.179, 9.857], [1.202, 10.078, 6.072], [2.55, 5.073, 8.153], [4.798, 6.534, 8.297], [9.758, 6.427, 11.287], [3.3, 4.539, 11.699], [6.364, 1.635, 6.008], [6.45, 4.385, 10.598], [6.475, 1.238, 7.59], [7.448, 3.802, 11.758], [3.366, 1.736, 6.362], [7.773, 1.135, 8.574], [0.888, 9.844, 7.663], [3.823, 8.115, 13.655], [8.456, 7.984, 7.24], [6.737, 3.186, 5.763], [3.931, 6.608, 13.016], [7.578, 0.27, 9.904], [1.851, 8.677, 5.479], [4.431, 3.761, 19.227], [4.595, 2.381, 23.07], [7.316, 0.886, 15.055], [8.07, 4.143, 19.319], [1.276, 8.955, 19.227], [2.844, 1.233, 23.494], [3.649, 3.509, 14.799], [4.443, 9.828, 17.778], [2.841, 10.299, 21.966], [6.347, 10.297, 21.965], [9.261, 5.668, 15.68], [4.594, 3.634, 21.488], [2.809, 5.074, 19.766], [6.346, 8.924, 23.435], [9.844, 8.924, 23.446], [8.105, 8.886, 21.483], [8.251, 2.487, 18.501], [2.842, 6.486, 23.495], [9.862, 10.018, 19.806], [4.594, 0.91, 21.679], [9.842, 5.044, 21.971], [8.094, 6.162, 21.675], [6.345, 1.232, 23.493], [2.911, 10.124, 19.864], [3.354, 0.975, 18.233], [4.594, 7.632, 23.066], [7.705, 4.612, 15.047], [1.086, 8.886, 21.483], [8.097, 3.636, 21.486], [1.375, 7.897, 17.396], [5.204, 8.296, 14.514], [8.753, 2.892, 14.962], [1.093, 0.913, 21.677], [2.841, 5.045, 21.973], [4.593, 6.159, 21.68], [1.218, 3.874, 19.215], [3.369, 6.455, 16.004], [6.346, 3.674, 23.441], [6.375, 9.898, 19.904], [8.096, 0.913, 21.674], [0.703, 2.668, 17.716], [6.22, 4.6, 19.933], [1.093, 3.635, 21.49], [2.84, 8.925, 23.434], [6.344, 6.484, 23.493], [8.096, 2.38, 23.068], [6.344, 5.046, 21.97], [8.199, 9.627, 15.843], [4.595, 8.884, 21.483], [2.735, 2.488, 19.533], [7.524, 5.569, 17.901], [8.085, 8.833, 19.399], [6.073, 6.094, 15.092], [4.978, 2.146, 18.307], [9.916, 4.674, 19.856], [8.096, 7.632, 23.066], [0.898, 5.414, 17.738], [9.84, 3.672, 23.444], [4.557, 4.87, 15.871], [4.734, 8.792, 19.362], [1.091, 7.633, 23.067], [3.011, 7.678, 19.296], [9.841, 6.48, 23.495], [9.844, 10.294, 21.968], [9.844, 1.229, 23.496], [1.092, 6.16, 21.679], [2.731, 6.294, 17.821], [5.1, 5.68, 17.941], [3.089, 1.256, 16.249], [10.09, 6.856, 17.006], [2.844, 3.675, 23.446], [1.093, 2.379, 23.072], [6.148, 3.546, 15.777], [7.319, 4.592, 13.13], [8.499, 1.622, 15.262], [9.491, 0.841, 15.902], [1.312, 1.538, 13.177], [8.116, 9.937, 17.739], [4.952, 1.732, 14.981], [1.774, 2.953, 15.754], [3.222, 4.157, 17.39], [6.083, 7.467, 15.132], [7.072, 8.053, 15.849], [9.742, 1.064, 18.109], [6.397, 7.462, 18.901], [1.38, 9.787, 15.698], [9.524, 7.57, 18.771], [9.914, 8.61, 15.82], [1.794, 2.78, 12.845], [1.296, 10.448, 17.901], [6.359, 6.208, 18.262], [2.574, 8.622, 14.497]]}, "notes_on_the_results": {"known_limit": "Where our DFT code holds a lanthanide's 4f shell in the core, it uses pslibrary's PAW files with an added f projector. That projector was set by agreement with VASP, so a repeat in VASP isn't wholly independent. "}, "run_times": ["melt and quench of 2 cells with the learned potential PET-MAD, 64 runs (164 atoms): 2,063 to 5,415 s each on 4 vCPUs (AMD EPYC, Intel Xeon).", "r²SCAN relaxation in our DFT code, 128 runs (164 atoms): 121 to 945 s each on 16 vCPUs (AMD EPYC, Intel Xeon).", "HSE06 single point in our DFT code, 4 runs (164 atoms): 488 to 1,310 s each on 16 vCPUs (AMD EPYC, Intel Xeon)."]}